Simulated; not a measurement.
{"formula": "Cu3(AsO4)2", "space_group": "P-1", "property": "lattice thermal conductivity", "of": {"temperature_K": 600}, "method": {"name": "the phonons' Boltzmann equation with three-phonon, four-phonon and isotope scattering but none by spins, and wave-like tunnelling between branches, on forces from r²SCAN", "program": "The DFT code, phono3py 4.13 and FourPhonon 1.3, with our own scripts for the force constants", "known_error": "In our test of r²SCAN near 300 K on 7 crystals with such strongly damped phonons, it was typically a factor of 1.4 from the measured value, and mostly too low. None of those was a metal or a magnet, or held hydrogen."}, "notes": ["The crystal is taken as perfectly ordered, and any mixing of its elements on one kind of site, as in a solid solution, would usually lower the conductivity, and greatly if their masses differ widely.", "The conductivity is a mean over directions, for the perfect lattice as it is at 0 K, whether or not that survives to this temperature.", "The force constants were fitted to the forces in 70 randomly displaced supercells, with Born charges found by perturbation theory with PBEsol+U, on the crystal as relaxed in that, with a U of 7 eV on Cu.", "The forces are those of the antiferromagnetic state that was calculated, at 0 K. Heat that the spins carry is left out, and so is their scattering of phonons. That scattering would lower the lattice's part, above all where the spins are disordered. In our test at 300 K, MnF₂, MnO and MnTe, and NiO and Fe₂O₃ with a U, came out at 0.7 to 1.4 times their measured conductivities, but Cr₂O₃ at 3.4 times.", "The strongest bonds set the cubic forces' share, which says little of a loosely held atom.", "The carriers' medians are weighted by the heat that each mode carries, and that of the free path needn't be the product of the other two. These medians follow whichever modes still carry the heat, so more scattering can raise them.", "The carriers' speed along a direction is only its part that way, and the figures that name no direction are of the mean.", "Branches are counted from the lowest at each wavevector.", "The phonons' mesh has 567 wavevectors, and a listed mode's share of the heat is that of all its equivalent wavevectors together. The modes nearest Γ also stand for the longer waves that the mesh misses, so their shares, and those of the lowest frequencies, depend on the mesh. The four-phonon rates are sampled at random, so the lifetime and share of a mode that is scattered mostly that way can be far off.", "Tunnelling between branches is in the conductivity, and is left out of the shares of the heat and of the medians.", "The grains' walls are taken to scatter every phonon. The values by axis within one grain have the bulk crystal's tunnelling.", "An element's sites are numbered in the order in which the structure lists them.", "The heat capacity and the diffusivity too are the vibrations' alone.", "Wavevectors q are in the reciprocal axes of the conventional cell.", "The remaining notes are on the crystal's structure and ground state.", "r²SCAN can choose the wrong magnetic order, or give one to a crystal that really has none."], "caution": "Some of these results are doubtful; see the notes after them.", "structure": {"cell": {"a": 5.038, "b": 5.499, "c": 6.344, "alpha": 71.34, "beta": 86.68, "gamma": 68.29}, "sites": [["Cu", "1a", 0, 0, 0], ["Cu", "2i", 0.2623, 0.1997, 0.3288], ["As", "2i", 0.3616, 0.346, 0.7825], ["O", "2i", 0.1426, 0.6635, 0.6392], ["O", "2i", 0.2157, 0.2127, 0.0236], ["O", "2i", 0.315, 0.6551, 0.1607], ["O", "2i", 0.3789, 0.1232, 0.6379]], "relaxed_in": "r²SCAN", "starting_structure": "a calculated one from the Materials Project"}, "values": {"conductivity_W_per_m_K": 3.3, "conductivity_by_axis_W_per_m_K": {"a": 3.8, "b": 2.0, "c": 3.5}, "principal_conductivities_W_per_m_K": [1.5, 3.4, 5.0], "isotopically_pure_conductivity_W_per_m_K": 3.3, "conductivity_in_100_nm_grains_W_per_m_K": 2.7, "conductivity_by_axis_within_one_100_nm_grain_W_per_m_K": {"a": 3.2, "b": 1.7, "c": 2.9}, "frequency_below_which_heat_is_carried_in_100_nm_grains_cm-1": {"50%": 74, "90%": 220}, "percent_of_heat_by_the_lowest_three_branches_in_100_nm_grains": 57, "lattice_thermal_diffusivity_mm2_per_s": 1.0, "isochoric_heat_capacity_MJ_per_m3_K": 3.18, "heat_carriers": {"median_free_path_nm": 12, "median_speed_km_per_s": 2.7, "median_lifetime_ps": 4.1, "percent_of_heat_capacity_that_carries_half_the_heat": 0.89}, "heat_carriers_along_the_best_direction": {"median_speed_km_per_s": 2.5, "median_lifetime_ps": 3.6, "percent_of_heat_capacity_that_carries_half_the_heat": 0.71}, "heat_carriers_along_the_worst_direction": {"median_speed_km_per_s": 1.1, "median_lifetime_ps": 4.0, "percent_of_heat_capacity_that_carries_half_the_heat": 0.71}, "frequency_below_which_heat_is_carried_cm-1": {"50%": 61, "90%": 193}, "percent_of_heat_by_frequency_cm-1": {"0 to 50": 37, "50 to 100": 30, "100 to 150": 17, "150 to 200": 7, "200 to 250": 3, "250 to 300": 2, "over 300": 4}, "percent_of_heat_by_branch": {"1": 16, "2": 30, "3": 20, "4": 4, "5": 4, "6": 4, "7 to 39": 22}, "modes_that_carry_the_most_heat": [{"branch": 2, "at": "q = (0, 0, 1/7)", "equivalent_wavevectors": 2, "frequency_cm-1": 26, "speed_km_per_s": 4.1, "lifetime_ps": 37, "percent_of_heat": 4.0}, {"branch": 3, "at": "q = (0, 1/9, 0)", "equivalent_wavevectors": 2, "frequency_cm-1": 38, "speed_km_per_s": 6.4, "lifetime_ps": 11, "percent_of_heat": 2.7}, {"branch": 3, "at": "q = (0, 0, 1/7)", "equivalent_wavevectors": 2, "frequency_cm-1": 45, "speed_km_per_s": 5.6, "lifetime_ps": 13, "percent_of_heat": 2.6}, {"branch": 3, "at": "q = (0, 1/9, 1/7)", "equivalent_wavevectors": 2, "frequency_cm-1": 51, "speed_km_per_s": 5.3, "lifetime_ps": 11, "percent_of_heat": 1.9}, {"branch": 2, "at": "q = (0, 1/9, 1/7)", "equivalent_wavevectors": 2, "frequency_cm-1": 30, "speed_km_per_s": 3.4, "lifetime_ps": 23, "percent_of_heat": 1.7}, {"branch": 2, "at": "q = (1/9, 1/9, 1/7)", "equivalent_wavevectors": 2, "frequency_cm-1": 38, "speed_km_per_s": 3.8, "lifetime_ps": 19, "percent_of_heat": 1.6}, {"branch": 2, "at": "q = (1/9, 0, −1/7)", "equivalent_wavevectors": 2, "frequency_cm-1": 36, "speed_km_per_s": 4.3, "lifetime_ps": 15, "percent_of_heat": 1.6}, {"branch": 2, "at": "q = (1/9, 0, 0)", "equivalent_wavevectors": 2, "frequency_cm-1": 27, "speed_km_per_s": 3.2, "lifetime_ps": 24, "percent_of_heat": 1.5}], "heat_capacity_weighted_anharmonic_linewidth_percent_of_frequency": 4.4, "cubic_forces_at_classical_thermal_displacements_percent_of_harmonic": 25, "four_phonon_percent_of_heat_carrying_phonons_scattering": 23, "tunnelling_percent_of_conductivity": 15}, "ground_state": {"method": "r²SCAN", "program": "dft", "energy_above_hull_meV_per_atom": 0, "magnetic_order": "antiferromagnetic"}, "notes_on_the_results": {"notes": ["The direction of the lowest principal value lies 33° from b.", "The conductivity would be 31% higher without four-phonon scattering, and 1% lower in the relaxation-time approximation.", "Our own correction for the longest sound waves, which phono3py's mesh samples poorly, gives 12% of the conductivity.", "Tunnelling isn't calculated again for the mean values without four-phonon scattering, with one isotope of each element and in grains, but is held at 0.50 W/(m K).", "By the fitted force constants, the lowest optical mode at Γ is 90 cm⁻¹, with 84% of its kinetic energy on Cu (84% on Cu2) and 12% on O; and the lowest mode of the waves that double the cell, at q = (0, 0, 1/2), is 48 cm⁻¹, with 36% of its kinetic energy on As, 34% on Cu (22% on Cu1 and 12% on Cu2) and 30% on O.", "At 600 K its phonons are strongly damped. Heat then also shifts their frequencies, which is left out, and can change the value by a third or more.", "A separate calculation of its harmonic spectrum, by frozen waves, found no imaginary mode at its own wavevectors.", "The remaining notes are on the crystal's structure and ground state.", "Without a U, the gap in r²SCAN of a compound with moments on an open d shell can be several times too narrow."]}, "run_times": {"this_property": ["Drawing of randomly displaced supercells: 3 s on 4 vCPUs (Intel Xeon).", "r²SCAN single point, 74 runs (spin-polarised): from 24 s (78 atoms, 6 k-points) to 2.5 min (130 atoms, 12 k-points) on 16 vCPUs, summing to 86 min.", "PBEsol+U single point, 3 runs (26 atoms, spin-polarised): from 7 s (36 k-points) to 29 s (140 k-points) on 16 vCPUs (AMD EPYC), summing to 47 s.", "PBEsol+U search for the lowest filling of the orbitals (26 atoms, 12 k-points, spin-polarised, light settings): 18 s on 4 vCPUs (AMD EPYC).", "PBEsol+U relaxation (26 atoms, 36 k-points, spin-polarised, 7 steps): 22 s on 16 vCPUs (AMD EPYC).", "PBEsol+U single point with band energies, 2 runs (26 atoms, 140 k-points, spin-polarised): 32 s (bands at 115 k-points) and 35 s (bands at 61 k-points) on 16 vCPUs (AMD EPYC).", "PBEsol+U DFPT permittivity and Born charges with their ground state (26 atoms, 60 k-points, 96-point k-mesh for the field's response in a reduced basis, spin-polarised): 9.6 min on 16 vCPUs (AMD EPYC).", "phono3py and FourPhonon, phonon Boltzmann transport with three-phonon scattering and randomly sampled four-phonon processes, after a fit of force constants to given forces (13 atoms, 567 three-phonon q-points): 7.5 min on 16 vCPUs (Intel Xeon).", "Together these used 28 vCPU-hours."]}}